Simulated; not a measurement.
{"formula": "Rb2LaPaS4", "space_group": "P2/m", "property": "orbital make-up of the electronic states", "method": {"name": "r²SCAN+rVV10, with Löwdin's projections of the states", "program": "our DFT code", "known_error": "In our tests on 61 crystals, our DFT code and VASP agreed within 0.05 eV on a centre and 1 point on a share nine times in ten, but another choice of orbitals often changes a share by 10 to 60% of itself, and typically moves a centre by 0.1 eV, or by 0.3 for an early metal's d and 0.7 for a metal's p."}, "notes": ["Our DFT code projects the states on free atoms' orbitals, made orthogonal by Löwdin's method, and our own script averages over energy, so counts and shares are approximate.", "A shell's centre is the mean energy of the middle 80% of its filled states, over all its element's atoms, and its marks are the means around their 10% and 90% points. Its count includes its share of the bonds, so a formally empty shell has one too.", "Energies are from the Fermi level, and states are counted down to −12 eV, or −17 for Rb 4p, La 5d, Pa 6d and S 3p. A shell may have gaps between its marks, so its centre is a mean and needn't be a level. Weight in a distant band can pull a mark far out, and the centre too.", "In reality the 5f states of Pa are much changed by spin–orbit coupling and by correlation, which are left out, so their figures are only a rough guide.", "Densities of states are of both spins, and are converged to about 5%, except beside narrow peaks and in dips. Those at the Fermi level are averaged over about 0.1 eV, so beside a steep edge they take in its tail.", "The empty d shell of Rb isn't projected on, though those of Ca, Sr and Ba are. So the other atoms' figures take in part of that weight, and can read up to about a fifth higher than they would beside one of those three.", "The rest of the states lies in shells that aren't named, such as most elements' outer s, or in no orbital, as between the atoms. Most metals' empty p shells aren't projected on, so their neighbours' counts and shares take in part of that weight.", "The d shells of La and Pa are wide enough to take in part of the neighbours' states, so their weight in the filled states and at the Fermi level can be too high.", "The f shell of La is empty in the free atom, so its count is mixed in from other states, and its weight in the filled states and at the Fermi level depends much on the projection.", "These states are calculated without spin–orbit coupling, which would split Rb 4p.", "The remaining notes are on the crystal's structure and ground state.", "Few compounds of Pa have been made, so a missing competing phase is likelier than usual.", "A partly filled 5f shell has several states in r²SCAN, and a calculation can end in one that is up to 0.1 eV per atom above the lowest, with another gap and another ranking of the magnetic orders.", "r²SCAN puts the filled 5f levels of protactinium too high and the empty ones too low, which can close a gap.", "r²SCAN+rVV10 can give a metal moments that are too large, or that the real one lacks, and can choose the wrong order."], "caution": "The crystal's structure or ground state is in some doubt; see the notes after the results.", "structure": {"cell": {"a": 7.276, "b": 4.167, "c": 8.022, "beta": 107.47}, "sites": [["Rb", "1a", 0, 0, 0], ["Rb", "1e", 0.5, 0.5, 0], ["La", "1f", 0, 0.5, 0.5], ["Pa", "1g", 0.5, 0, 0.5], ["S", "2m", 0.2453, 0, 0.7029], ["S", "2n", 0.2766, 0.5, 0.3008]], "relaxed_in": "r²SCAN+rVV10", "starting_structure": "a calculated one from the Alexandria database"}, "values": {"filled_shells": {"Rb 4p": {"electrons_per_atom": 6.0, "centre_eV": -12.66, "lower_mark_eV": -13.3, "upper_mark_eV": -12.3}, "La 5d": {"electrons_per_atom": 1.8, "centre_eV": null, "lower_mark_eV": null, "upper_mark_eV": -1.7}, "La 4f": {"electrons_per_atom": 0.2, "centre_eV": -3.38, "lower_mark_eV": -4.4, "upper_mark_eV": -1.1}, "Pa 6d": {"electrons_per_atom": 2.3, "centre_eV": null, "lower_mark_eV": null, "upper_mark_eV": -1.5}, "Pa 5f": {"electrons_per_atom": 1.9, "centre_eV": -1.03, "lower_mark_eV": -3.8, "upper_mark_eV": -0.1}, "S 3p": {"electrons_per_atom": 4.7, "centre_eV": -4.03, "lower_mark_eV": -5.0, "upper_mark_eV": -3.3}}, "states_at_the_fermi_level_per_eV_per_atom": 0.41, "mean_states_per_eV_per_atom_in_ranges_from_the_fermi_level": {"−1.5 to 0 eV": 0.17, "−0.3 to 0 eV": 0.58, "0 to 0.3 eV": 0.29, "0 to 1.5 eV": 1.16}, "shares_at_the_fermi_level_percent": {"Pa 5f": 55, "Pa 6d": 21, "La 5d": 10, "S 3p": 5, "La 4f": 2, "the rest": 8}, "states_at_the_fermi_level_per_eV_per_atom_of_its_element": {"La 5d": 0.34, "La 4f": 0.054, "Pa 6d": 0.68, "Pa 5f": 1.79, "S 3p": 0.038}}, "ground_state": {"method": "r²SCAN+rVV10", "program": "our DFT code", "energy_above_hull_meV_per_atom": 44, "magnetic_order": "antiferromagnetic"}, "notes_on_the_results": {"notes": ["Part of La 5d lies far down, among the s bands, which pull its lower mark down to −12.6 eV, and can pull its centre too, which comes out at −4.90 eV, so neither is given as a value.", "Part of Pa 6d lies far down, among the s bands, which pull its lower mark down to −13.8 eV, and can pull its centre too, which comes out at −5.39 eV, so neither is given as a value.", "Within 1.5 eV of the Fermi level the density of states, per eV and atom and averaged over about 0.1 eV, is highest (3.12) at the upper end of that range. Unaveraged, it is under 0.002, as in a gap or a very light band, from about −3.07 to −0.47 eV.", "The remaining notes are on the crystal's structure and ground state.", "The ground state's moments on protactinium are the spins alone, without the orbital moments that spin–orbit coupling brings. The real moments on protactinium, and their order, may be quite different, or they may vanish.", "Spin–orbit coupling takes the ground state's density of states at the Fermi level from 0.41 to 0.50 per eV per atom."]}, "run_times": {"this_property": ["Our DFT code, r²SCAN+rVV10 single point with density of states (16 atoms, 135 k-points, 720-point k-mesh for the density of states, spin-polarised): 2.4 min on 16 vCPUs (Intel Xeon)."]}}